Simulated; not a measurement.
{"formula": "CaRuO4", "space_group": "P-1", "property": "electric field gradients and quadrupole couplings", "method": {"name": "r²SCAN", "program": "dft", "known_error": "In our tests on 74 crystals, none a known magnet or with a U, 83 quadrupole couplings lay typically 10% from the measured ones, but small ones can be far off, and in four salts with nearly degenerate d orbitals Fe's Mössbauer splittings were mostly 1.6 to 3 times too large."}, "notes": ["The gradients are for atoms at rest. Vzz is the tensor's principal value of largest size. A coupling is the size of eQVzz/h, for the isotope's tabulated quadrupole moment Q (Stone, IAEA, INDC(NDS)-0833, 2021). A site's number counts its element's sites in the structure's order.", "The gradients are those of the magnetic state, whose order, uneven filling of the orbitals or slight distortion can give a site a gradient or an asymmetry that the structure's symmetry forbids. Where it makes a site's atoms differ, the largest is given. An NQR line leaves out the hyperfine field of that order, which would split it.", "The remaining notes are on the crystal's structure and ground state.", "r²SCAN can choose the wrong magnetic order, or give one to a crystal that really has none."], "caution": "Some of these results are doubtful; see the notes after them.", "values": {"sites": {"Ca": {"Vzz_1e21_V_per_m2": 1.73, "asymmetry": 0.81, "isotope": "43Ca", "quadrupole_coupling_size_MHz": 1.71, "highest_NQR_line_MHz": 0.34}, "Ru": {"Vzz_1e21_V_per_m2": 9.86, "asymmetry": 0.84, "isotope": "101Ru", "quadrupole_coupling_size_MHz": 110, "highest_NQR_line_MHz": 29.8}, "O1": {"Vzz_1e21_V_per_m2": 10.2, "asymmetry": 0.62, "Vzz_axis": "towards a neighbouring Ru", "isotope": "17O", "quadrupole_coupling_size_MHz": 6.3, "highest_NQR_line_MHz": 1.77}, "O2": {"Vzz_1e21_V_per_m2": 8.1, "asymmetry": 0.26, "Vzz_axis": "towards a neighbouring Ru", "isotope": "17O", "quadrupole_coupling_size_MHz": 5.01, "highest_NQR_line_MHz": 1.48}, "O3": {"Vzz_1e21_V_per_m2": 9.67, "asymmetry": 0.5, "Vzz_axis": "towards a neighbouring Ru", "isotope": "17O", "quadrupole_coupling_size_MHz": 5.99, "highest_NQR_line_MHz": 1.72}, "O4": {"Vzz_1e21_V_per_m2": 9.2, "asymmetry": 0.2, "Vzz_axis": "towards a neighbouring Ru", "isotope": "17O", "quadrupole_coupling_size_MHz": 5.7, "highest_NQR_line_MHz": 1.7}}}, "structure": {"cell": {"a": 5.057, "b": 5.333, "c": 6.475, "alpha": 111.15, "beta": 107, "gamma": 93.1}, "sites": [["Ca", "2i", 0.1125, 0.352, 0.2359], ["Ru", "2i", 0.3864, 0.1353, 0.7136], ["O", "2i", 0.1267, 0.3006, 0.5902], ["O", "2i", 0.2209, 0.058, 0.9002], ["O", "2i", 0.2961, 0.6467, 0.0876], ["O", "2i", 0.452, 0.7981, 0.5565]], "relaxed_in": "r²SCAN", "starting_structure": "a calculated one from the Alexandria database"}, "ground_state": {"method": "r²SCAN", "program": "dft", "energy_above_hull_meV_per_atom": 14, "magnetic_order": "antiferromagnetic"}, "notes_on_the_results": {"notes": ["By Löwdin's projections, O1's p orbital along the axis of Vzz holds 1.42 electrons, and the two across it 1.70 each on average; O3's p orbital along the axis of Vzz holds 1.41 electrons, and the two across it 1.68 each on average; O4's p orbital along the axis of Vzz holds 1.45 electrons, and the two across it 1.70 each on average. These counts move charge from anions to cations, so they compare only between sites with like neighbours, and to about 0.03 electron. In our tests such counts followed large changes of a gradient, but not always those of about 10%.", "Where the asymmetry is near 1, Vzz's sign and axis say little.", "The remaining notes are on the crystal's structure and ground state.", "The crystal's relaxation began in space group I4_1/a with 12 atoms in the primitive cell, and didn't keep that symmetry.", "Another structure of this formula, one from OQMD in space group Pbcn, lies 10 meV per atom below the crystal.", "Without a U, the gap in r²SCAN of a compound with moments on an open d shell can be several times too narrow.", "The ground state leaves out spin–orbit coupling, which is strong on Ru, and can change or remove the moments, and with them the order and any gap."]}, "run_times": {"this_property": ["r²SCAN single point with electric field gradients (24 atoms, 128 k-points, spin-polarised): 23 s on 16 vCPUs (AMD EPYC).", "r²SCAN single point (24 atoms, 128 k-points, spin-polarised): 35 s on 16 vCPUs (AMD EPYC).", "Together these used 15 vCPU-minutes."]}}